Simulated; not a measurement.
{"formula": "CsBiZn2Br8", "space_group": "R-3", "property": "relaxed structure and formation energy", "method": {"name": "r²SCAN+rVV10", "program": "dft"}, "notes": ["The values with spin–orbit coupling rest on a further run, with no atom moved. All the others leave it out. In our tests on four compounds of Pb, formation energies lay 0.12 eV per atom below measured enthalpies on average without the coupling, and 0.03 below with it.", "The hull is built from a list of measured and predicted phases of these elements, in the same method. Most of those were relaxed by a learned potential and then loosely by DFT, which in a few left the potential's cell as it was.", "Without spin–orbit coupling, which lowers free atoms of Tl, Pb, Bi and Po, the cohesive energy is too high.", "A label such as Br1 counts that element's sites, in the structure's order.", "Our list of phases has no other structure of this formula, so none was compared.", "Without spin–orbit coupling, the gap in r²SCAN+rVV10 of a compound of Pb, Bi or Po can be far wider than the real one, as it is in PbTe and Bi₂Te₃.", "With spin–orbit coupling a gap in r²SCAN+rVV10 is usually too narrow, so it needn't be nearer the real one than the gap without."], "values": {"formation_energy_eV_per_atom": -1.124, "energy_above_hull_meV_per_atom": 27, "cohesive_energy_eV_per_atom": 2.67, "band_gap_eV": 3.0, "gap_is_direct": false, "least_direct_gap_eV": 3.08, "density_g_per_cm3": 4.78, "volume_Å3_per_atom": 32.2, "magnetic_order": "none", "formation_energy_with_spin_orbit_eV_per_atom": -1.091, "band_gap_with_spin_orbit_eV": 2.04, "least_direct_gap_with_spin_orbit_eV": 2.04, "dimensions_of_bonding": 3, "is_polar": false, "nearest_neighbours_Å": {"Zn–Br": 2.32, "Bi–Br": 2.87, "Cs–Br": 3.87}, "neighbours": {"Cs": "12 Br (6 at 3.87 and 6 at 3.91 Å) [CsBr₁₂ cuboctahedron]", "Bi": "6 Br at 2.87 Å [BiBr₆ octahedron]", "Zn": "4 Br (1 at 2.32 and 3 at 2.44 Å) [ZnBr₄ tetrahedron]", "Br1": "1 Zn at 2.32 Å and 3 Cs at 3.91 Å", "Br2": "1 Zn at 2.44 Å, 1 Bi at 2.87 Å (Zn–Br–Bi 122°) and 1 Cs at 3.87 Å"}, "lowest_mixture_of_other_formulas": [{"formula": "ZnBr2", "space_group": "I4_1/acd", "share_of_atoms": 0.5, "formation_energy_eV_per_atom": -1.011, "structure_is_from": "the Materials Project"}, {"formula": "Cs3Bi2Br9", "space_group": "P6_3/mmc", "share_of_atoms": 0.389, "formation_energy_eV_per_atom": -1.427, "structure_is_by_analogy": true}, {"formula": "BiBr3", "space_group": "R-3", "share_of_atoms": 0.111, "formation_energy_eV_per_atom": -0.814, "structure_is_by_analogy": true}], "energy_above_that_mixture_meV_per_atom": 27}, "structure": {"cell": {"a": 6.765, "c": 29.25}, "sites": [["Cs", "3a", 0, 0, 0], ["Bi", "3b", 0, 0, 0.5], ["Zn", "6c", 0, 0, 0.2525], ["Br", "6c", 0, 0, 0.3319], ["Br", "18f", 0.0064, 0.3189, 0.8897]], "relaxed_in": "r²SCAN+rVV10", "before_relaxation": {"source": "a calculated one from the Alexandria database", "space_group": "R-3", "cell": {"a": 6.926, "c": 32.166}, "sites": [["Cs", "3a", 0, 0, 0], ["Bi", "3b", 0, 0, 0.5], ["Zn", "6c", 0, 0, 0.2453], ["Br", "6c", 0, 0, 0.3187], ["Br", "18f", 0.0011, 0.3241, 0.8865]]}}, "notes_on_the_results": {"notes": ["DFT reaches this structure both by itself and after a learned potential has taken the relaxation's first steps. No distortion of lower symmetry was looked for, except any that an order of spins or orbitals brings, so the crystal may be unstable against one.", "Through its 6 Br, Bi shares corners with 6 Zn. Through its 4 Br, Zn shares corners with 3 Bi. That count leaves out Cs.", "The formation energy is relative to bcc Cs, rhombohedral Bi, hcp Zn and solid Br₂.", "The Cs₃Bi₂Br₉ in the mixture lies 4 meV per atom below a measured form, which is in space group P-3m1 (COD 2106376).", "No moments survive from a start with parallel spins.", "The band gap is indirect, from a point near k = (0.64, −0.32, 0.69) to the zone-boundary point k = (0, 0, 1.5). The least direct gap lies at the zone-boundary point k = (0, 0, 1.5). Here k is in the reciprocal axes of the conventional cell."], "on_the_method": {"known_error": "On compounds with a large volume per atom in our tests, it missed measured formation enthalpies by 0.06 eV per atom and volumes by 1.7% on average. Its competing phases and elements may have used any of our builds. Put on one zero, their energies agreed within 0.13 meV per atom in nine of ten, but about one magnetic run in fifty ended in another state."}}, "run_times": {"relaxation_and_ground_state": ["The learned potential PET-MAD, first guess at the structure, which DFT may not use (12 atoms): 10 s on 4 vCPUs (AMD EPYC).", "r²SCAN+rVV10 single point, 4 runs (12 atoms): from 10 s (25 k-points) to 15 s (25 k-points, spin-polarised) on 4 vCPUs (Intel Xeon), summing to 52 s.", "r²SCAN+rVV10 relaxation, 2 runs (12 atoms, 25 k-points): 7 s (2 steps) and 9 s (5 steps) on 16 vCPUs (Intel Xeon).", "r²SCAN+rVV10 relaxation (12 atoms, 16 k-points, 7 steps): 17 s on 4 vCPUs (Intel Xeon).", "r²SCAN+rVV10 single point with band energies (12 atoms, 32 k-points, bands at 52 k-points): 13 s on 16 vCPUs (Intel Xeon).", "r²SCAN+rVV10 single point with band energies, 2 runs (12 atoms, 32 k-points): 11 s (bands at 15 k-points) and 12 s (bands at 18 k-points) on 4 vCPUs (Intel Xeon).", "r²SCAN+rVV10+SOC single point with band energies, 2 runs (12 atoms, 25 k-points): 9 s (bands at 9 k-points) and 14 s (with a search for the band edges over many further k-points) on 16 vCPUs (Intel Xeon).", "Together these used 21 vCPU-minutes."]}}